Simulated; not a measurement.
{"formula": "Ta2NiS5", "space_group": "Cmcm", "property": "the band gap in LAK, TASK, mTASK or HLE17, semilocal stand-ins for a hybrid", "method": {"name": "a meta-GGA made for gaps, starting from the crystal as relaxed in r²SCAN+rVV10", "program": "VASP 6.6.1", "settings": {"functional": "mTASK"}, "run_in": "mTASK", "in_general": "Each meta-GGA is self-consistent on the ground state's structure and magnetic order, without spin–orbit coupling. Against measured gaps, our mean signed errors for s–p semiconductors and for insulators over 4.5 eV were: TASK +0.1 and −0.5 eV, mTASK +0.4 and +0.5, LAK −0.2 and −2.4, HLE17 −0.3 and −1.7, and r²SCAN −0.6 and −2.5. All were low for oxides with empty d shells, and TASK averaged −0.7 in oxides and fluorides. VASP gives the levels, and our own scripts find the band edges. Any check in GPAW calls Libxc through a wrapper of our own for LAK and HLE17, and makes some of its PAW files afresh."}, "values": {"band_gap_in_mTASK_in_eV": 0.14, "excess_of_the_least_direct_gap_over_the_band_gap_in_mTASK_in_eV": 0}, "structure": {"cell": {"a": 3.415, "b": 12.221, "c": 15.107}, "sites": [["Ni", "4c", 0, 0.2003, 0.25], ["Ta", "8f", 0, 0.2777, 0.6092], ["S", "4c", 0, 0.8196, 0.25], ["S", "8f", 0, 0.0862, 0.1368], ["S", "8f", 0, 0.3512, 0.0493]], "relaxed_in": "r²SCAN+rVV10", "starting_structure": "a calculated one from the Materials Project"}, "notes_on_the_results": {"notes": ["Band gap in mTASK, by VASP, on the structure that r²SCAN+rVV10 gave: 0.14 eV, direct, at Γ.", "Band gap in r²SCAN+rVV10 itself, by our DFT code in the ground state: none, or under 0.05 eV, as the valence and conduction bands touch or nearly do. The valence bands' top is at a point near k = (0.01, 0.03, 0), and the conduction bands' bottom at a point near k = (0, 0.07, 0.33). The bands cross or nearly do, for instance at a point near k = (0.01, 0.03, 0). Here k is in the reciprocal axes of the conventional cell."]}, "run_times": {"this_calculation": ["VASP, mTASK ground state and band-edge search (16 atoms, 96 k-points): 15 min on 16 vCPUs (AMD EPYC)."]}}